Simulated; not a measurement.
{"formula": "Mg3Ag2Ga9", "space_group": "Immm", "property": "orbital make-up of the electronic states", "method": {"name": "r²SCAN, with Löwdin's projections of the states", "program": "our DFT code", "known_error": "In our tests on 61 crystals, our DFT code and VASP agreed within 0.05 eV on a centre and 1 point on a share nine times in ten, but another choice of orbitals often changes a share by 10 to 60% of itself, and typically moves a centre by 0.1 eV, or by 0.3 for an early metal's d and 0.7 for a metal's p."}, "notes": ["Our DFT code projects the states on free atoms' orbitals, made orthogonal by Löwdin's method, and our own script averages over energy, so counts and shares are approximate.", "A shell's centre is the mean energy of the middle 80% of its filled states, over all its element's atoms, and its marks are the means around their 10% and 90% points. Its count includes its share of the bonds, so a formally empty shell has one too.", "Energies are from the Fermi level, and states are counted down to −12 eV, or −17 for Ga 4s and Ga 4p. A shell may have gaps between its marks, so its centre is a mean and needn't be a level. Weight in a distant band can pull a mark far out, and the centre too.", "Densities of states are of both spins, and are converged to about 5%, except beside narrow peaks and in dips. Those at the Fermi level are averaged over about 0.1 eV, so beside a steep edge they take in its tail.", "The rest of the states lies in shells that aren't named, such as most elements' outer s, or in no orbital, as between the atoms. Most metals' empty p shells aren't projected on, so their neighbours' counts and shares take in part of that weight."], "structure": {"cell": {"a": 4.223, "b": 9.785, "c": 12.225}, "sites": [["Mg", "2a", 0, 0, 0], ["Mg", "4i", 0, 0, 0.2959], ["Ag", "4h", 0, 0.1725, 0.5], ["Ga", "2d", 0.5, 0, 0.5], ["Ga", "8l", 0, 0.2847, 0.1465], ["Ga", "8l", 0, 0.3729, 0.3485]], "relaxed_in": "r²SCAN", "starting_structure": "a calculated one from the Alexandria database"}, "values": {"filled_shells": {"Ag 4d": {"electrons_per_atom": 9.7, "centre_eV": -5.95, "lower_mark_eV": -6.9, "upper_mark_eV": -4.5}, "Ga 4s": {"electrons_per_atom": 1.2, "centre_eV": -6.75, "lower_mark_eV": -10.3, "upper_mark_eV": -1.9}, "Ga 4p": {"electrons_per_atom": 2.5, "centre_eV": -3.9, "lower_mark_eV": -8.6, "upper_mark_eV": -0.9}}, "states_at_the_fermi_level_per_eV_per_atom": 0.29, "mean_states_per_eV_per_atom_in_ranges_from_the_fermi_level": {"−1.5 to 0 eV": 0.28, "−0.3 to 0 eV": 0.25, "0 to 0.3 eV": 0.31, "0 to 1.5 eV": 0.33}, "shares_at_the_fermi_level_percent": {"Ga 4p": 53, "Ga 4s": 22, "Ag 4d": 4, "the rest": 22}, "states_at_the_fermi_level_per_eV_per_atom_of_its_element": {"Ag 4d": 0.071, "Ga 4s": 0.1, "Ga 4p": 0.23}}, "ground_state": {"method": "r²SCAN", "program": "our DFT code", "energy_above_hull_meV_per_atom": 46, "magnetic_order": "none"}, "notes_on_the_results": {"notes": ["Within 1.5 eV of the Fermi level the density of states, per eV and atom and averaged over about 0.1 eV, is highest (0.37) at +0.85 eV. Within 1.5 eV of the Fermi level it is lowest (0.23) at −0.40 eV."]}, "run_times": {"this_property": ["Our DFT code, r²SCAN single point with density of states (14 atoms, 9×9×9 k-mesh, 17×17×17 k-mesh for the density of states): 75 s on 16 vCPUs (AMD EPYC)."]}}